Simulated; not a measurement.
{"formula": "Nb2Pd9Al", "space_group": "P4/mmm", "property": "relaxed structure and formation energy", "method": {"name": "r²SCAN", "program": "dft", "known_error": "On alloys and other crystals with few anions or none in our tests, it missed measured formation enthalpies by 0.05 eV per atom and volumes by 1.5% on average. Its competing phases and elements may have used any of our builds. Put on one zero, their energies agreed within 0.13 meV per atom in nine of ten, but about one magnetic run in fifty ended in another state."}, "notes": ["A learned potential took the relaxation's first steps, and DFT finished it. No distortion of lower symmetry was looked for, except any that an order of spins or orbitals brings, so the crystal may be unstable against one.", "The hull is built from a list of measured and predicted phases of these elements, in the same method. Most of those were relaxed by a learned potential and then loosely by DFT, which in a few left the potential's cell as it was.", "In our tests the cohesive energies of 22 transition metals missed by 0.4 eV per atom on average, and a compound carries its elements' errors in proportion.", "The states at the Fermi level are averaged over about 0.1 eV.", "A label such as Pd1 counts that element's sites, in the structure's order.", "The formation energy is relative to bcc Nb, fcc Pd (ferromagnetic in r²SCAN, unlike the real metal; the moments lower that metal by about 10 meV per Pd atom) and fcc Al.", "Our list of phases has no other structure of this formula, so none was compared."], "caution": "Some of these results are doubtful; see the notes after them.", "structure": {"cell": {"a": 3.916, "c": 11.773}, "sites": [["Nb", "2g", 0, 0, 0.3272], ["Pd", "1c", 0.5, 0.5, 0], ["Pd", "2e", 0, 0.5, 0.5], ["Pd", "2h", 0.5, 0.5, 0.3338], ["Pd", "4i", 0, 0.5, 0.1664], ["Al", "1a", 0, 0, 0]], "relaxed_in": "r²SCAN", "before_relaxation": {"source": "a calculated one from the Alexandria database", "space_group": "P4/mmm", "cell": {"a": 3.953, "c": 11.881}, "sites": [["Nb", "2g", 0, 0, 0.3275], ["Pd", "1c", 0.5, 0.5, 0], ["Pd", "2e", 0, 0.5, 0.5], ["Pd", "2h", 0.5, 0.5, 0.3337], ["Pd", "4i", 0, 0.5, 0.1663], ["Al", "1a", 0, 0, 0]]}}, "values": {"formation_energy_eV_per_atom": -0.472, "energy_above_hull_meV_per_atom": 45, "cohesive_energy_eV_per_atom": 4.92, "band_gap_eV": 0.0, "states_at_fermi_level_per_eV_per_atom": 0.69, "unenhanced_sommerfeld_coefficient_mJ_per_K2_per_mol_of_atoms": 1.62, "density_g_per_cm3": 10.77, "volume_Å3_per_atom": 15.04, "magnetic_order": "ferromagnetic", "kind_of_order_is_decided_in_this_method": false, "dimensions_of_bonding": 3, "is_polar": false, "nearest_neighbours_Å": {"Nb–Pd": 2.72, "Pd–Al": 2.77, "Pd–Pd": 2.77}, "neighbours": {"Nb": "12 Pd (4 at 2.72, 4 at 2.77 and 4 at 2.82 Å) [cuboctahedron]", "Pd1": "4 Al at 2.77 Å and 8 Pd at 2.77 Å [cuboctahedron]", "Pd2": "8 Pd at 2.77 Å and 4 Nb at 2.82 Å [cuboctahedron]", "Pd3": "8 Pd (4 at 2.77 and 4 at 2.78 Å) and 4 Nb at 2.77 Å [cuboctahedron]", "Pd4": "2 Nb at 2.72 Å, 8 Pd (6 at 2.77 and 2 at 2.78 Å) and 2 Al at 2.77 Å [cuboctahedron]", "Al": "12 Pd at 2.77 Å [cuboctahedron]"}, "shortest_distances_of_other_pairs_Å": {"Nb–Al": 3.85, "Nb–Nb": 3.92, "Al–Al": 3.92}, "lowest_mixture_of_other_formulas": [{"formula": "NbPd3", "space_group": "Pmmn", "share_of_atoms": 0.5, "formation_energy_eV_per_atom": -0.442, "structure_is_from": "the Materials Project"}, {"formula": "Pd2Al", "space_group": "Pnma", "share_of_atoms": 0.25, "formation_energy_eV_per_atom": -0.828, "structure_is_from": "the Materials Project"}, {"formula": "NbPd5", "space_group": "Cmmm", "share_of_atoms": 0.25, "formation_energy_eV_per_atom": -0.357, "structure_is_from": "Alexandria"}], "energy_above_that_mixture_meV_per_atom": 45}, "notes_on_the_results": {"notes": ["The magnetic order is undecided, since the lowest states are too close to rank with confidence. DFT often gives a metal weak moments that the real one lacks, so this one's may not be real."]}, "run_times": {"relaxation_and_ground_state": ["The learned potential PET-MAD, first guess at the structure, which DFT may not use (12 atoms): 12 s on 4 vCPUs (AMD EPYC).", "r²SCAN single point, 19 runs (12 atoms): from 5 s (196 k-points, light settings) to 34 s (243 k-points, spin-polarised, light settings) on 4 vCPUs (AMD EPYC), summing to 3.8 min.", "r²SCAN single point, 16 runs (spin-polarised): from 11 s (24 atoms, 100 k-points, light settings) to 1.7 min (24 atoms, 128 k-points, light settings) on 16 vCPUs, summing to 9.4 min.", "r²SCAN relaxation, 4 runs: from 8 s (12 atoms, 486 k-points, 4 steps) to 77 s (24 atoms, 243 k-points, spin-polarised, 4 steps) on 16 vCPUs, summing to 1.9 min.", "r²SCAN single point with band energies (12 atoms, 486 k-points, bands at 126 k-points, spin-polarised): 18 s on 16 vCPUs (AMD EPYC).", "Together these used 3.4 vCPU-hours."]}}